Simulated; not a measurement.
{"fragment": "SiCl2CH2CHCH2", "formula": "SiC3H5Cl2", "face": "CoSi(100)", "about": "Part of a network of reactions for the thermal atomic layer deposition of CoSi on itself. The slab was cut from the crystal at rev-vdW-DF2's lattice (a = 4.419 Å), and is 7.5 Å thick, with its lowest 50% of atoms held and Co and Si outermost. In rev-vdW-DF2 it had the lowest surface energy, by only 1 to 3%, of 29 endings of 6 low-index faces that aren't polar, each in its smallest cell, at chemical potentials midway between those of the film's equilibria with its two neighbouring solids. In rev-vdW-DF2's tests of this slab with Cl, CO and an adatom, a finer k-mesh than the energies' moved an energy of adsorption by up to 0.008 eV (0.5%), a wider cell (where the site was the same) by 0.005 eV (0.3%), and more held layers by 0.01 eV (0.7%), where the percentages are of those energies' mean size. The clean slab has no moment in rev-vdW-DF2, but r²SCAN+rVV10 has a magnetic state that is 20 meV an atom lower, which isn't used.", "method": "Plane-wave PAW DFT. rev-vdW-DF2 made the structures and vibrations, from starts that learned potentials proposed, and r²SCAN+rVV10, optB88-vdW and RPBE are single points on those structures. optB88-vdW is close kin to rev-vdW-DF2, so their agreement shows little, and RPBE has no dispersion, so it binds large fragments too weakly. A star marks what is adsorbed. Each fragment is alone in its cell on a clean face, where a film that grows is crowded and rough. Energies are electronic, with no zero-point energy unless they say so. The slab is Co48Si48, with its lowest 48 atoms held, in a cell of 1.17 nm² by 25 Å, with a dipole correction. Its k-mesh is 2×2 shifted for structures and 3×3 for energies, which are extrapolated from a Gaussian smearing of 0.2 eV. Each energy had a search for lower electronic states. rev-vdW-DF2's also tested for a magnet, and the other methods have spin only where it found one. Free molecules and solids were relaxed in rev-vdW-DF2 too, in cells and meshes of their own, and each method has one cutoff for them and the slab. Atoms count as bonded within 1.22 times the sum of their covalent radii plus 0.1 Å, and hollows of different stacking aren't told apart. Wavenumbers are with the slab held still, so by the reduced mass the stretch of a bond to one of its atoms is too low, by up to about half where that atom is much the lighter.", "search": "The learned potential PET-MAD relaxed 64 starts, which were made by docking it at random sites. It then tried 32 changes to the lowest. Another learned potential relaxed 96 more starts. DFT relaxed 5 of the proposed structures.", "known_errors": ["Against 9 binding energies of H, O and small molecules on Ru, Rh and Ir, derived from measurements, the mean absolute error was 0.33 eV (29% of the mean size) in rev-vdW-DF2, 0.49 (43%) in r²SCAN+rVV10, 0.33 (29%) in optB88-vdW and 0.29 (25%) in RPBE. In rev-vdW-DF2, all of them were too strong. RPBE's error is mostly that of NH₃ and two alkanes, which it binds too weakly or not at all. In rev-vdW-DF2, 7 differences between them of over 0.2 eV (0.61 on average) were 25% off, and 100% had the right sign. So rev-vdW-DF2 missed our pass mark (0.2 eV and 25%, with differences under 50% off and 85% right in sign). Trends between faces are barely tested. No measured case had a halogen, a precursor or a large ligand, or was on Mo or a compound.", "A random 75 early fragments were searched again, about three times as hard and from another seed. In rev-vdW-DF2 that found a state over 0.1 eV lower (3% of a mean formation energy) in 6 of them, by at most 0.8 eV. The larger ones among them had had about 50 to 65 starts on PET-MAD, where later ones have 112."], "first_starts_that_became_something_else_on_PET-MAD": {"SiClCH2CHCH2* + Cl*": 4, "CH2CHCH2* + SiCl2*": 1}, "formation_energy_eV": {"reaction": "3 CH4(g) + SiH4(g) + 2 HCl(g) → SiCl2CH2CHCH2* + 6.5 H2(g)", "rev-vdW-DF2": -1.1, "r²SCAN+rVV10": -1.01, "optB88-vdW": -1.18, "RPBE": 0.8, "range": "1.98 eV, 194% of their mean size (0.17 eV without RPBE)", "signs": "differ, but only by RPBE's"}, "in_rev-vdW-DF2": {"bonded": "C to 1 Co (×2); Si to 1 Co", "bonds_to_the_slab_Å": {"C1–Co(s)": [2.02], "C4–Co(s)": [2.21], "Si9–Co(s)": [2.23]}, "own_bonds_Å": {"C1–C4": 1.43, "C4–C6": 1.52, "C6–Si9": 1.91, "Si9–Cl10": 2.11, "Si9–Cl11": 2.12}, "bader_charge_e": -0.24, "bader_charges_e": {"C1": -0.14, "C4": -0.17, "C6": -0.62, "Si9": 2.04, "Cl10": -0.75, "Cl11": -0.76}, "work_function_eV": {"clean": 4.79, "with_it": 5.13}, "d_band_centre_of_the_bonded_atoms_when_clean_eV": -1.05, "largest_move_of_a_slab_atom_Å": 0.23, "wavenumbers_cm-1": "23 58 69 97 110 113 170 213 254 271 338 373 451 458 493 679 704 744 891 929 961 1029 1120 1158 1189 1335 1361 1432 2912 2964 2981 2992 3071", "poses_and_their_eV_above_it_on_the_structures_mesh": [["C to 1 Co (×2); Si to 1 Co", 0.0], ["C to 1 Co (×2); Si to 1 Co", 0.13], ["C to 1 Co (×2); Si to 2 Co and 3 Si; Cl to 1 Co (×2)", 0.14], ["C to 1 Co (×2); Si to 2 Co and 2 Si; Cl to 1 Co (×2)", 0.18], ["C to 1 Co (×2); Si to 2 Co and 2 Si; Cl to 1 Co (×2)", 0.29]], "structure_Å": "C1 0.00 0.00 2.11; H2 -1.04 -0.03 2.45; H3 0.53 0.92 2.39; C4 0.73 -1.23 2.09; H5 0.13 -2.12 2.31; C6 2.16 -1.29 2.61; H7 2.73 -0.40 2.30; H8 2.11 -1.27 3.72; Si9 3.15 -2.86 2.15; Cl10 4.99 -2.56 3.13; Cl11 2.16 -4.37 3.25; Co(s) 0.24 -0.34 0.13; Co(s) 3.33 -3.36 -0.01"}, "run_times": ["a search for a fragment's poses with the learned potential PET-MAD (107 atoms): 289 s on 16 vCPUs (AMD EPYC).", "relaxations with a learned potential, and not DFT (107 atoms): 16 s on one shared H100.", "rev-vdW-DF2 relaxation of a slab, 6 runs (96 to 107 atoms): 26 to 196 s each on 16 vCPUs (AMD EPYC).", "rev-vdW-DF2 single point on a slab, with a search for lower electronic states, 3 runs (96 to 107 atoms): 18 to 729 s each on 16 vCPUs (AMD EPYC).", "r²SCAN+rVV10 single point on a slab, with a search for lower electronic states, 2 runs (96 to 107 atoms): 173 to 266 s each on 16 vCPUs (AMD EPYC).", "optB88-vdW single point on a slab, with a search for lower electronic states, 2 runs (96 to 107 atoms): 42 to 78 s each on 16 vCPUs (AMD EPYC).", "RPBE single point on a slab, with a search for lower electronic states, 2 runs (96 to 107 atoms): 36 to 84 s each on 16 vCPUs (AMD EPYC).", "rev-vdW-DF2 force constants of an adsorbate by finite differences in the DFT code, 2 runs (107 atoms): 664 to 846 s each on 16 vCPUs (AMD EPYC, Intel Xeon)."]}